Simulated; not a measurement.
{"formula": "NbFe2", "space_group": "P6_3/mmc", "property": "relaxed structure and ground state", "method": {"name": "r²SCANh", "program": "dft", "in_general": "The crystal is relaxed with density functional theory in a plane-wave PAW code, using r²SCANh, a hybrid of r²SCAN with a tenth of exact exchange, with spin. DFT starts from a learned potential's guess (PET-MAD or PET-OMat) where that lies near the starting structure, and from the starting structure too where the guess goes far. A few collinear magnetic orders are tried wherever a moment survives, and the relaxation keeps the starting symmetry unless such an order lowers it. All this is at 0 K, for perfectly ordered crystals, without zero-point energy, spin–orbit coupling, a Hubbard U or long-range dispersion forces. Here r²SCAN relaxes each crystal first and searches its magnetic orders. r²SCANh then relaxes it again on a coarser k-mesh, and its energy is corrected to the usual mesh by the change that r²SCAN shows between the two. That leaves an error of about 2 meV per atom in an insulator, and up to 20 in a metal. Where both functionals give a crystal no moments and a gap of over 0.15 eV, and r²SCAN shows that the coarser mesh displaces its structure, that is corrected in the same way.", "caveats": ["In a magnetic alloy or element, r²SCANh has several states of the d orbitals, and one of lower symmetry may lie below this one. In our tests in HSE06 one did in four of eight such metals, by 0.04 to 0.21 eV per atom."]}, "notes": ["r²SCANh began from r²SCAN's result, and ran on a coarser k-mesh. Its energy is corrected to the usual mesh by the change that r²SCAN shows between the two, which in a metal leaves it uncertain by 5 to 20 meV per atom."], "values": {"volume_Å3_per_atom": 14.06, "density_g_per_cm3": 8.06, "formation_energy_eV_per_atom": 0.022, "band_gap_eV": 0.0, "magnetic_order": "ferromagnetic", "net_spin_moment_μB_per_formula_unit": 4.75, "largest_atomic_spin_moment_μB": 2.93}, "structure": {"cell": {"a": 4.935, "c": 7.997}, "sites": [["Nb", "4f", "1/3", "2/3", 0.0562], ["Fe", "2a", 0, 0, 0], ["Fe", "6h", 0.8315, 0.663, 0.25]], "relaxed_in": "r²SCANh", "starting_structure": "a calculated one from the Materials Project", "before_relaxation": {"space_group": "P6_3/mmc", "cell": {"a": 4.777, "c": 8.078}, "sites": [["Nb", "4f", "1/3", "2/3", 0.0669], ["Fe", "2a", 0, 0, 0], ["Fe", "6h", 0.8297, 0.6594, 0.25]]}}, "notes_on_the_results": {"notes": ["Relaxed NbFe₂: space group P6_3/mmc, 12 atoms in the primitive cell, 14.06 Å³ per atom, 8.06 g/cm³", "Neighbours: Nb has 12 Fe (3 at 2.83, 3 at 2.88 and 6 at 2.91 Å) and 4 Nb (3 at 2.99 and 1 at 3.10 Å). Fe1 has 6 Fe at 2.46 Å and 6 Nb at 2.88 Å [icosahedron]. Fe2 has 6 Fe (2 at 2.44, 2 at 2.46 and 2 at 2.49 Å) and 6 Nb (2 at 2.83 and 4 at 2.91 Å) [icosahedron].", "Formation energy: 0.022 eV per atom, from bcc Nb (space group Im-3m) and ferromagnetic bcc Fe (space group Im-3m).", "Magnetism: ferromagnetic, with a net moment of 4.75 μB per formula unit (μ₀M = 1.313 T). The moments within atomic spheres, whose radii are about 0.4 of each atom's shortest bond and so grow with it, are Nb −0.49, Fe1 2.88, Fe2 2.93 μB. The opposed moments on Nb are too small to count in the order's name, and over 0.5 μB they would make it ferrimagnetic. This order is the lowest that a search in r²SCAN found from ten collinear starts. In r²SCAN itself, the best order with opposed spins lies 25 meV per Fe above parallel spins.", "A second start, with a U on the open shells, didn't converge in at least one of the states that were compared. So a lower state may have been missed, which can lie 0.2 eV per atom below this one. In a magnetic alloy or element, r²SCANh has several states of the d orbitals, and one of lower symmetry may lie below this one. In our tests in HSE06 one did in four of eight such metals, by 0.04 to 0.21 eV per atom.", "r²SCAN had relaxed the crystal to 13.72 Å³ per atom.", "Band gap (r²SCANh): none, so it is a metal."]}, "run_times": {"this_calculation": ["r²SCAN single point, 8 runs (12 atoms): from 7 s (245 k-points, light settings) to 30 s (245 k-points, spin-polarised, light settings) on 4 vCPUs, summing to 2.0 min.", "r²SCAN single point, 10 runs (spin-polarised): from 10 s (24 atoms, 160 k-points, light settings) to 37 s (24 atoms, 350 k-points) on 16 vCPUs, summing to 3.6 min.", "r²SCAN relaxation, 3 runs (spin-polarised): from 15 s (12 atoms, 320 k-points, 6 steps) to 74 s (24 atoms, 128 k-points, 7 steps) on 16 vCPUs, summing to 2.0 min.", "r²SCANh single point, 2 runs (12 atoms, 108 k-points, spin-polarised): 1.9 to 3.1 min each on 16 vCPUs.", "r²SCANh single point (24 atoms, 54 k-points, spin-polarised): 8.3 min on 32 vCPUs (AMD EPYC).", "r²SCANh single point, with its SCF unconverged, 2 runs (24 atoms, 54 k-points, spin-polarised): 3.4 to 7.3 min each on 32 vCPUs (AMD EPYC).", "r²SCANh relaxation (12 atoms, 108 k-points, spin-polarised, 5 steps): 8.6 min on 16 vCPUs (Intel Xeon).", "r²SCANh relaxation (24 atoms, 54 k-points, spin-polarised, 6 steps): 36 min on 32 vCPUs (AMD EPYC).", "Together these used 35 vCPU-hours."]}}